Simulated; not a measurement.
{"formula": "CrB", "space_group": "Cmcm", "property": "vacancy", "of": {"defect": "B vacancy", "charge": 0}, "method": {"name": "r²SCAN supercell, relaxed in a fixed cell", "program": "dft", "known_error": "In 25 pure metals the vacancy's energy was 0.3 eV from the measured one on average and up to 1.1 eV off; no alloy or metallic compound was checked, and of magnetic compounds only two oxides, whose O vacancies were 0.3 and 0.9 eV too high."}, "notes": ["The remaining notes are on the crystal's structure and ground state.", "A real form can lie above another if it is made at high pressure or temperature. DFT can also misrank two forms, as r²SCAN puts rutile above anatase, and hcp Co above bcc.", "r²SCAN puts the magnetic metals Cr, Fe and Co too low in energy beside many of their compounds, so one that has been made can seem unstable, most of all where that element is among its competing phases."], "caution": "Some of these results are doubtful; see the notes after them.", "structure": {"cell": {"a": 2.905, "b": 7.815, "c": 2.912}, "sites": [["Cr", "4c", 0, 0.1453, 0.25], ["B", "4c", 0, 0.4351, 0.25]], "relaxed_in": "r²SCAN", "starting_structure": "a measured one from the Crystallography Open Database"}, "values": {"formation_energy_with_its_atom_put_in_its_element_eV": null, "element_as": null, "change_of_net_moment_muB": null}, "ground_state": {"method": "r²SCAN", "program": "dft", "energy_above_hull_meV_per_atom": 7, "magnetic_order": "antiferromagnetic"}, "notes_on_the_results": {"notes": ["Those differ slightly, which adds to the error of any difference between the runs, and can by itself fail a check.", "Its energy isn't settled. It changes the moments of atoms over 5.1 Å away by up to 1.3 μB, so the supercell has left the crystal's magnetic state. In a supercell of 96 atoms that repeats every 9.7 Å, the calculation gave 1.82 eV for the vacancy, against α-rhombohedral B (space group R-3m). The cell's net moment changed by 0.54 μB. A lone vacancy's energy in this crystal may be very different, so nothing here counts as a value. A learned potential (PET-OMat) gave DFT its first guess.", "The remaining notes are on the crystal's structure and ground state.", "The crystal lies 7 meV per atom above another structure of this formula, one from the Materials Project in space group I4_1/amd.", "DFT often gives a metal weak moments that the real one lacks, so this one's may not be real."]}, "run_times": {"this_property": ["The learned potential PET-OMat, relaxations of a supercell with a vacancy (95 atoms, 1 defect position): 36 s on 16 vCPUs (Intel Xeon).", "r²SCAN relaxation in a fixed cell, with its SCF unconverged (95 atoms, 3×3×3 k-mesh, spin-polarised): 43 min on 16 vCPUs (AMD EPYC).", "r²SCAN relaxation in a fixed cell (95 atoms, 3×3×3 k-mesh, spin-polarised, 7 steps): 2.2 h on 32 vCPUs (AMD EPYC).", "r²SCAN single point (8 atoms, 2,304 k-points, spin-polarised): 60 s on 16 vCPUs (AMD EPYC).", "r²SCAN single point (8 atoms, 324 k-points, spin-polarised): 10 s on 4 vCPUs (AMD EPYC).", "r²SCAN single point, 2 runs (95 atoms, spin-polarised): 4.8 min (3×3×3 k-mesh) and 13 min (192 k-points) on 16 vCPUs (AMD EPYC).", "r²SCAN relaxation in a fixed cell (96 atoms, 3×3×3 k-mesh, spin-polarised, 7 steps): 15 min on 16 vCPUs (AMD EPYC).", "Together these used 92 vCPU-hours.", "Its runs, timed or not, include those on the perfect crystal, but not any shared ones behind its element's energy."]}}